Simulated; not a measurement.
{"formula": "Dy2ReC2", "space_group": "Pnma", "property": "plasma frequency and Fermi velocity", "method": {"name": "r²SCAN", "program": "Our DFT code and BoltzTraP2 26.3.1", "known_error": "In our tests on 28 metals, its plasma frequencies missed the measured ones by 13% in the median and were mostly too high, most of all in the magnets Fe and FeSn, at 1.7 and 2.6 times the measured."}, "notes": ["BoltzTraP2 interpolated the bands from 1911 irreducible k-points. The sums over the Fermi surface are at 300 K, without spin–orbit coupling. The plasma frequency is Drude's, unscreened. All electrons are taken to have one mean free path λ, which isn't calculated. Correlations that make electrons heavier are left out.", "The remaining notes are on the crystal's structure and ground state.", "Dy is calculated as trivalent, with its 4f electrons held in the core, so their moment and levels are left out. Its PAW file is pslibrary's, regenerated with an added f projector that was set by agreement with VASP.", "The ground state's values with spin–orbit coupling are our DFT code's without it, plus the changes that VASP finds in r²SCAN, since our DFT code can't add it with our PAW files that hold 4f electrons in the core."], "values": {"plasma_frequency_eV": 2.51, "rms_fermi_velocity_1e5_m_per_s": 3.13, "resistivity_times_mean_free_path_1e-16_ohm_m2": 27.5, "lowest_plasma_frequency_eV": 2.22, "highest_plasma_frequency_eV": 2.81, "resistivity_times_mean_free_path_along_best_axis_1e-16_ohm_m2": 21.2, "resistivity_times_mean_free_path_along_worst_axis_1e-16_ohm_m2": 32.7}, "structure": {"cell": {"a": 6.548, "b": 5.106, "c": 9.846}, "sites": [["Dy", "4c", 0.0324, 0.25, 0.2157], ["Dy", "4c", 0.1805, 0.25, 0.5558], ["Re", "4c", 0.2217, 0.25, 0.865], ["C", "4c", 0.321, 0.25, 0.0474], ["C", "4c", 0.4546, 0.25, 0.741]], "relaxed_in": "r²SCAN", "starting_structure": "a calculated one from the Materials Project"}, "ground_state": {"method": "r²SCAN", "program": "our DFT code", "energy_above_hull_meV_per_atom": 0, "magnetic_order_without_4f_moments": "none"}, "notes_on_the_results": {"notes": ["The plasma frequency is 2.81 eV along a, 2.47 along b and 2.22 along c, with a root mean square of 2.51. On their own k-mesh, these sums have 0.41 states per eV and atom at the Fermi level.", "The resistivity times λ is 21.2 × 10⁻¹⁶ Ω m² along a, 31.9 along b and 32.7 along c, with a harmonic mean of 27.5."]}, "run_times": {"this_property": ["Our DFT code, r²SCAN single point with band energies, 10 runs (20 atoms, 140 k-points): from 16 s (bands at 54 k-points) to 82 s (bands at 955 k-points) on 16 vCPUs (AMD EPYC), summing to 6.8 min.", "BoltzTraP2, band interpolation and Boltzmann transport, 5 runs (20 atoms, 7 bands): from 3 s (54 irreducible k-points) to 24 s (1,911 irreducible k-points) on 4 vCPUs (AMD EPYC), summing to 39 s.", "Together these used 1.9 vCPU-hours."]}}